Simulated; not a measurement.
{"formula": "BiSbSe3", "space_group": "Pnma", "property": "point defect", "of": {"defect": "Sb on Bi's site"}, "method": {"name": "HSE06 supercell at one k-point, with the atoms held where r²SCAN+rVV10 left them after a search in PBEsol, and corrected for its size", "program": "VASP 6.6.1, with our DFT code for the band gap and the permittivities, and pydefect 0.10.1 for the correction", "known_error": "This sort of defect wasn't checked systematically, but donors' levels deeper than 0.1 eV were 0.3 eV from measured ones on average, and anion vacancies' 0.5 eV."}, "notes": ["Charges from +2 to −2 were calculated, in a supercell of 60 atoms whose images lie 11.6 Å apart. There, at one mean-value k-point, away from Γ, VASP relaxed 17 defect structures with PBEsol, and then, with r²SCAN+rVV10, the best at each charge that the defect held. A relaxation stops, often at its first step in the second functional, once it is predicted to gain under 4 meV more in the first or 8 meV in the second, and that gain is counted. One that runs out of steps may have up to 50 meV left. The size correction (after Kumagai and Oba) uses a static permittivity of 16 to 128 by axis.", "An electron that might trap itself beside it wasn't sought. Only the nearest neighbours are listed, so longer bonds may be left out.", "The remaining notes are on the crystal's structure and ground state.", "The ground state's band edges weren't searched for again with spin–orbit coupling, so its gap with that may be too wide. The ground state's two gaps alone don't show whether spin–orbit coupling has inverted the bands.", "Without spin–orbit coupling, the gap in r²SCAN+rVV10 of a compound of Pb, Bi or Po can be far wider than the real one, as it is in PbTe and Bi₂Te₃.", "With spin–orbit coupling a gap in r²SCAN+rVV10 is usually too narrow, unless the bands are inverted, so it needn't be nearer the real one than the gap without."], "structure": {"cell": {"a": 11.902, "b": 4.065, "c": 11.578}, "sites": [["Bi", "4c", 0.0098, 0.25, 0.1671], ["Sb", "4c", 0.3517, 0.25, 0.9546], ["Se", "4c", 0.0543, 0.25, 0.6293], ["Se", "4c", 0.2105, 0.25, 0.3049], ["Se", "4c", 0.3728, 0.25, 0.5556]], "relaxed_in": "r²SCAN+rVV10", "starting_structure": "a calculated one from the Materials Project"}, "values": {"host_band_gap_eV": 1.34, "stable_charges": [2, 0], "further_charges_may_be_stable": true, "transition_levels": [{"charges": "+2/0", "above_valence_band_eV": 0.35, "below_conduction_band_eV": 0.99}]}, "ground_state": {"method": "r²SCAN+rVV10", "program": "our DFT code", "energy_above_hull_meV_per_atom": 5, "magnetic_order": "none"}, "notes_on_the_results": {"notes": ["VASP then ran HSE06 on three of the defect's structures and on the perfect cell, with the atoms held. Those are the states that were stable in r²SCAN or might become so, and the hybrid hasn't tested any other charge. The valence-band top is the perfect cell's highest level, moved by r²SCAN's step from its k-point to the true top, and the gap of 1.3 eV is HSE06's by our DFT code. These values leave out spin–orbit coupling, which narrows the ground state's gap by 0.29 eV.", "As the Fermi level rises through the gap, the defect's charge goes from +2 to 0. (+2/0) lies 0.35 eV above the valence-band top and 0.99 eV below the conduction-band bottom. It takes more than one electron at once, and there the charge +1 lies at most 0.35 eV higher (which is what a free hole adds to the charge of 0), so the size of any negative U isn't known. No negative state was found to be stable in the gap (though the crossing (0/−2) lies only 0.20 eV inside the conduction band).", "Counting from the valence-band top, the study from r²SCAN+rVV10's energies, in the same gap, has (+2/0) at 0.23 eV.", "At a charge of 0, it has 6 Se at 2.67 to 3.27 Å, where Bi had 6 Se at 2.78 to 3.20 Å. At a charge of +2, it has 4 Se at 2.64 to 3.27 Å, where Bi had 6 Se at 2.78 to 3.20 Å (of which 2 Se are now 3.28 to 3.57 Å away), and lies 0.4 Å off the site, and one Se atom has moved 0.8 Å off its site, and two Se have formed a bond of 2.41 Å."]}, "run_times": {"this_property": ["Our DFT code, r²SCAN single point (20 atoms, 20 k-points): 20 s on 4 vCPUs (Intel Xeon 6975P-C).", "Our DFT code, r²SCAN single point (20 atoms, 84 k-points): 15 s on 16 vCPUs (AMD EPYC).", "Our DFT code, r²SCAN single point with band energies, 3 runs (20 atoms, 20 k-points): from 13 s (bands at 22 k-points) to 21 s (bands at 54 k-points) on 16 vCPUs (AMD EPYC), summing to 50 s.", "Our DFT code, r²SCAN single point with band energies, 3 runs (20 atoms): from 18 s (20 k-points, bands at 10 k-points) to 28 s (32 k-points, bands at 4 k-points) on 4 vCPUs, summing to 72 s.", "Our DFT code, HSE06 single point with band energies (20 atoms, 32 k-points, bands at 3 k-points): 4.4 min on 32 vCPUs (AMD EPYC).", "Our DFT code, r²SCAN DFPT Γ-point phonons, permittivity and Born charges with their ground state (20 atoms, 40 k-points, further k-points of its own for the field's response): 49 min on 4 vCPUs (AMD EPYC 7R43).", "pydefect, finite-size charge corrections, 18 runs: 2 to 5 s each on 4 vCPUs, summing to 56 s.", "Its runs, timed or not, include those on the perfect crystal, and the semilocal search for the defect's structures."]}}